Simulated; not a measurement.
{"formula": "Na2CaZrSi2O7F2", "space_group": "P2_1/c", "property": "point defect", "of": {"defect": "F vacancy", "site": ["F", "4e", 0.1331, 0.611, 0.5168]}, "method": {"name": "r²SCAN supercell at one k-point, searched from several starting structures in PBEsol, corrected for its size, and set against HSE06's band edges", "program": "VASP 6.6.1, with our DFT code for the band edges and the permittivity, and pydefect 0.10.1 for the correction", "known_error": "Seven anion vacancies' levels were 0.6 eV from measured ones on average; formation energies were 0.5 eV off for Schottky and Frenkel pairs, nearly all in halides, and a like calculation of neutral oxygen vacancies was 0.8 eV off."}, "notes": ["The remaining notes are on the crystal's structure and ground state.", "The gap in r²SCAN is typically 20 to 30% too narrow, by our tests."], "caution": "Some of these results are doubtful; see the notes after them.", "structure": {"cell": {"a": 7.276, "b": 10.495, "c": 10.018, "beta": 89.93}, "sites": [["Na", "4e", 0.1139, 0.0743, 0.1182], ["Na", "4e", 0.3721, 0.5648, 0.3781], ["Ca", "4e", 0.1278, 0.7017, 0.1076], ["Zr", "4e", 0.3735, 0.197, 0.3892], ["Si", "4e", 0.097, 0.1193, 0.6697], ["Si", "4e", 0.3457, 0.6203, 0.8345], ["O", "4e", 0.1253, 0.6507, 0.8382], ["O", "4e", 0.1343, 0.5194, 0.226], ["O", "4e", 0.1625, 0.143, 0.5156], ["O", "4e", 0.1666, 0.2363, 0.7648], ["O", "4e", 0.381, 0.0245, 0.2861], ["O", "4e", 0.4126, 0.6464, 0.9859], ["O", "4e", 0.4221, 0.7285, 0.7333], ["F", "4e", 0.1331, 0.611, 0.5168], ["F", "4e", 0.3742, 0.1267, 0.9879]], "relaxed_in": "r²SCAN", "starting_structure": "a measured one from the Crystallography Open Database"}, "values": {"host_band_gap_eV": 6.73, "stable_charges": [1, 0], "further_charges_may_be_stable": true, "transition_levels": [{"charges": "+1/0", "above_valence_band_eV": 5.34, "below_conduction_band_eV": 1.39}], "formation_energy_with_fermi_level_at_valence_band_top_eV": {"+1": -3.66, "0": 1.68}, "formation_energy_with_fermi_level_in_mid_gap_eV": -0.3, "growth_for_these_energies": {"favours_the_defect": "most", "chemical_potentials_from_elements_at_0_K_eV": {"F": -5.19}, "in_equilibrium_with": ["solid Na₂ZrSi₂O₇ from the Materials Project", "solid NaF from the Materials Project", "solid ZrO₂ from the Materials Project", "solid ZrSi from the Materials Project", "solid Ca₄Si₂O₇F₂ from the Materials Project"]}, "opposite_growth": {"chemical_potentials_from_elements_at_0_K_eV": {"F": -3.22}, "in_equilibrium_with": ["O₂ gas at 1000 K and 1 bar", "solid CaF₂ from the Materials Project", "solid NaF from the Materials Project", "solid ZrSiO₄ from the Materials Project", "solid Na₂ZrSi₄O₁₁ from the Materials Project"], "adds_to_formation_energy_eV": 1.97}, "unpaired_electrons": {"+1": 0, "0": 1}, "capture_of_a_carrier": {"charge_before": 0, "captures": "hole", "zero_phonon_line_eV": 5.34, "relaxation_energy_eV": 1.24, "mean_phonon_energy_meV": 53, "huang_rhys_factor": 23.5, "classical_barrier_to_nonradiative_capture_eV": 3.4, "emission_peak_if_radiative_eV": 4.1, "emission_width_at_300_K_eV": 0.69}}, "ground_state": {"method": "r²SCAN", "program": "our DFT code", "energy_above_hull_meV_per_atom": 0, "magnetic_order": "none"}, "notes_on_the_results": {"notes": ["Charges from +1 to −1 were calculated, in a supercell of 120 atoms whose images lie 12.4 Å apart. There, at one mean-value k-point, away from Γ, VASP relaxed seven defect structures with PBEsol, and then, with r²SCAN, the best at each charge that the defect held. A relaxation stops, often at its first step in the second functional, once it is predicted to gain under 4 meV more in the first or 8 meV in the second, and that gain is counted. One that runs out of steps may have up to 50 meV left. The size correction (after Kumagai and Oba) uses a static permittivity of 7.4 to 13.1 by axis. Of two sites it is on the one that is lowest at a charge of +1, by 0.16 eV in PBEsol. Its other charges were started only there, and on another site its levels may differ.", "Aligned by the mean electrostatic potential, HSE06's valence-band top lies 0.81 eV below r²SCAN's, and its conduction-band bottom 0.40 eV above r²SCAN's, whose gap is 5.53 eV with the supercell's settings. Unless it is said below, a deep level stays put while those edges move, so its depth changes by that edge's shift.", "At a charge of +1, its nearest Ca (at first 2.17 Å away) moves about 0.1 Å outwards, and its 3 nearest Na (at first 2.20 to 2.28 Å away) move about 0.25 Å outwards. At a charge of 0, with one unpaired electron, its nearest Ca (at first 2.17 Å away) moves about 0.05 Å inwards, and its 3 nearest Na (at first 2.20 to 2.28 Å away) move about 0.05 Å outwards. At a charge of −1, its nearest Ca (at first 2.17 Å away) moves about 0.05 Å inwards, and its 3 nearest Na (at first 2.20 to 2.28 Å away) move by under 0.05 Å on average.", "At a charge of 0 the defect can capture a hole from the valence-band top, which frees 5.34 eV. The atoms then move, by 3.2 amu^½ Å in mass-weighted distance, and give 1.24 eV to phonons, so the emission peaks at 4.10 eV. Of that relaxation, 0.47 eV is the correction for the cell's size, mostly for the ions' polarisation beyond it. The motion and its forces are only those within the cell. By the forces that set off that motion, the phonons' mean energy is 53 meV, and so the Huang–Rhys factor is 23. That makes the band 0.60 eV wide at half its height in the cold, and 0.69 eV at 300 K. The two states' parabolas cross 3.4 eV up, which is the classical barrier to capture without light. Any error in HSE06's gap passes into these energies. Stiff modes rule the phonons' mean energy, so the Huang–Rhys factor is a lower bound. The hole is taken from its band's edge, though by this method it first traps itself in this crystal, by 1.36 eV, which would lower the zero-phonon line by as much. In our tests in GaN, this method's emission peaks were 0.15 to 0.9 eV too low.", "The energy at a charge of −1 turns on whether one of its orbitals shifts with a band edge from r²SCAN to HSE06, so neither that nor its levels are settled. Whether a charge more negative than 0 is stable isn't known, since that turns on an energy that this method can't give.", "These numbers aren't settled, and are only for information. With the Fermi level at the valence-band top, the formation energy came out at 8.29 eV at a charge of −1. Counted from the valence-band top, the runs put the level (0/−1) at 6.62 eV.", "F₂ and O₂ are taken as no richer than at 1000 K and 1 bar, and all else is at 0 K. With the Fermi level less than 3.66 eV above the valence-band top its energy is below zero, so it would form until it had pushed the Fermi level back.", "HSE06 often makes so wide a gap too narrow, by a few tenths of an eV or, in the widest, by over 2 eV, so levels may lie further from one edge or both than is given, and one just inside the true gap may be missed. The edges' error also passes into the formation energies of charged states, and of those with a shallow or localised carrier."]}, "run_times": {"this_property": ["Our DFT code, r²SCAN single point (60 atoms, 16 k-points): 8 s on 16 vCPUs (AMD EPYC).", "Our DFT code, HSE06 single point with band energies (60 atoms, 12 k-points, bands at 3 k-points): 5.2 min on 32 vCPUs (Intel Xeon).", "Our DFT code, r²SCAN single point with band energies (60 atoms, 36 k-points, bands at 4 k-points): 39 s on 16 vCPUs (Intel Xeon).", "Our DFT code, r²SCAN DFPT Γ-point phonons, permittivity and Born charges with their ground state (60 atoms, 16 k-points, further k-points of its own for the field's response): 7.2 min on 16 vCPUs (Intel Xeon).", "pydefect, finite-size charge corrections, 8 runs: 2 to 3 s each on 4 vCPUs (AMD EPYC), summing to 19 s.", "Its runs, timed or not, include those on the perfect crystal, and any on an element, but not those behind its hull of competing phases."]}}